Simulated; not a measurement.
{"formula": "Mn6(PO4)4·H2O", "space_group": "Cc", "property": "electric field gradients and quadrupole couplings", "method": {"name": "r²SCAN+U (U = 1.7 eV on Mn)", "program": "dft", "known_error": "In our tests on 74 crystals, none a known magnet or with a U, 83 quadrupole couplings lay typically 10% from the measured ones, but small ones can be far off, and in four salts with nearly degenerate d orbitals Fe's Mössbauer splittings were mostly 1.6 to 3 times too large."}, "notes": ["The gradients are for atoms at rest. Vzz is the tensor's principal value of largest size. A coupling is the size of eQVzz/h, for the isotope's tabulated quadrupole moment Q (Stone, IAEA, INDC(NDS)-0833, 2021). A site's number counts its element's sites in the structure's order.", "The gradients are those of the magnetic state, whose order, uneven filling of the orbitals or slight distortion can give a site a gradient or an asymmetry that the structure's symmetry forbids. Where it makes a site's atoms differ, the largest is given. An NQR line leaves out the hyperfine field of that order, which would split it.", "Our tests had no ²H. Where water or a CH₃, NH₃ or NH₄ group turns, a measured coupling is an average, and can be far smaller.", "The remaining notes are on the crystal's structure and ground state.", "In our tests on oxides of divalent Mn or Ni, the gap in r²SCAN with a U was mostly too narrow, by up to 1.8 eV.", "r²SCAN+U can choose the wrong magnetic order, or give one to a crystal that really has none."], "caution": "Some of these results are doubtful; see the notes after them.", "values": {"sites": {"Mn1": {"Vzz_1e21_V_per_m2": 4.41, "asymmetry": 0.42, "Vzz_axis": "at 85° to its shortest bond (to O)", "isotope": "55Mn", "quadrupole_coupling_size_MHz": 35.2, "highest_NQR_line_MHz": 10.2}, "Mn2": {"Vzz_1e21_V_per_m2": 5.29, "asymmetry": 0.69, "Vzz_axis": "at 88° to its shortest bond (to O)", "isotope": "55Mn", "quadrupole_coupling_size_MHz": 42.2, "highest_NQR_line_MHz": 11.8}, "Mn3": {"Vzz_1e21_V_per_m2": -2.88, "asymmetry": 0.7, "Vzz_axis": "at 22° to its shortest bond (to O)", "isotope": "55Mn", "quadrupole_coupling_size_MHz": 23.0, "highest_NQR_line_MHz": 6.39}, "Mn4": {"Vzz_1e21_V_per_m2": 4.6, "asymmetry": 0.65, "Vzz_axis": "at 88° to its shortest bond (to O)", "isotope": "55Mn", "quadrupole_coupling_size_MHz": 36.7, "highest_NQR_line_MHz": 10.3}, "Mn5": {"Vzz_1e21_V_per_m2": -3.92, "asymmetry": 0.35, "Vzz_axis": "at 16° to its shortest bond (to O)", "isotope": "55Mn", "quadrupole_coupling_size_MHz": 31.3, "highest_NQR_line_MHz": 9.17}, "Mn6": {"Vzz_1e21_V_per_m2": 3.13, "asymmetry": 0.96, "Vzz_axis": "at 41° to its shortest bond (to O)", "isotope": "55Mn", "quadrupole_coupling_size_MHz": 24.9, "highest_NQR_line_MHz": 6.64}, "H1": {"Vzz_1e21_V_per_m2": 3.87, "asymmetry": 0.14, "isotope": "2H", "quadrupole_coupling_size_MHz": 0.268, "highest_NQR_line_MHz": 0.21}, "H2": {"Vzz_1e21_V_per_m2": 3.43, "asymmetry": 0.13, "isotope": "2H", "quadrupole_coupling_size_MHz": 0.237, "highest_NQR_line_MHz": 0.186}, "P1": {"Vzz_1e21_V_per_m2": 0.73, "asymmetry": 0.39}, "P2": {"Vzz_1e21_V_per_m2": 0.67, "asymmetry": 0.29}, "P3": {"Vzz_1e21_V_per_m2": 0.71, "asymmetry": 0.72}, "P4": {"Vzz_1e21_V_per_m2": -0.75, "asymmetry": 0.92}, "O1": {"Vzz_1e21_V_per_m2": 7.98, "asymmetry": 0.47, "isotope": "17O", "quadrupole_coupling_size_MHz": 4.94, "highest_NQR_line_MHz": 1.42}, "O2": {"Vzz_1e21_V_per_m2": 8.78, "asymmetry": 0.02, "isotope": "17O", "quadrupole_coupling_size_MHz": 5.44, "highest_NQR_line_MHz": 1.63}, "O3": {"Vzz_1e21_V_per_m2": 8.77, "asymmetry": 0.26, "isotope": "17O", "quadrupole_coupling_size_MHz": 5.43, "highest_NQR_line_MHz": 1.61}, "O4": {"Vzz_1e21_V_per_m2": 8.64, "asymmetry": 0.55, "isotope": "17O", "quadrupole_coupling_size_MHz": 5.35, "highest_NQR_line_MHz": 1.52}, "O5": {"Vzz_1e21_V_per_m2": 9.01, "asymmetry": 0.27, "isotope": "17O", "quadrupole_coupling_size_MHz": 5.58, "highest_NQR_line_MHz": 1.65}, "O6": {"Vzz_1e21_V_per_m2": 8.76, "asymmetry": 0.61, "isotope": "17O", "quadrupole_coupling_size_MHz": 5.42, "highest_NQR_line_MHz": 1.53}, "O7": {"Vzz_1e21_V_per_m2": 8.39, "asymmetry": 0.62, "isotope": "17O", "quadrupole_coupling_size_MHz": 5.19, "highest_NQR_line_MHz": 1.46}, "O8": {"Vzz_1e21_V_per_m2": 8.92, "asymmetry": 0.51, "isotope": "17O", "quadrupole_coupling_size_MHz": 5.52, "highest_NQR_line_MHz": 1.58}, "O9": {"Vzz_1e21_V_per_m2": 8.96, "asymmetry": 0.48, "isotope": "17O", "quadrupole_coupling_size_MHz": 5.54, "highest_NQR_line_MHz": 1.6}, "O10": {"Vzz_1e21_V_per_m2": 9.52, "asymmetry": 0.47, "isotope": "17O", "quadrupole_coupling_size_MHz": 5.89, "highest_NQR_line_MHz": 1.7}, "O11": {"Vzz_1e21_V_per_m2": 9.27, "asymmetry": 0.3, "isotope": "17O", "quadrupole_coupling_size_MHz": 5.74, "highest_NQR_line_MHz": 1.69}, "O12": {"Vzz_1e21_V_per_m2": 9.25, "asymmetry": 0.53, "isotope": "17O", "quadrupole_coupling_size_MHz": 5.72, "highest_NQR_line_MHz": 1.64}, "O13": {"Vzz_1e21_V_per_m2": 9.0, "asymmetry": 0.65, "isotope": "17O", "quadrupole_coupling_size_MHz": 5.57, "highest_NQR_line_MHz": 1.56}, "O14": {"Vzz_1e21_V_per_m2": 8.69, "asymmetry": 0.49, "isotope": "17O", "quadrupole_coupling_size_MHz": 5.38, "highest_NQR_line_MHz": 1.55}, "O15": {"Vzz_1e21_V_per_m2": 9.44, "asymmetry": 0.46, "isotope": "17O", "quadrupole_coupling_size_MHz": 5.84, "highest_NQR_line_MHz": 1.69}, "O16": {"Vzz_1e21_V_per_m2": 9.1, "asymmetry": 0.31, "isotope": "17O", "quadrupole_coupling_size_MHz": 5.63, "highest_NQR_line_MHz": 1.66}, "O17": {"Vzz_1e21_V_per_m2": -14.5, "asymmetry": 0.73, "isotope": "17O", "quadrupole_coupling_size_MHz": 8.96, "highest_NQR_line_MHz": 2.48}}}, "structure": {"cell": {"a": 9.342, "b": 17.477, "c": 8.159, "beta": 92.68}, "sites": [["Mn", "4a", 0, 0.084, 0], ["Mn", "4a", 0.03, 0.4147, 0.0354], ["Mn", "4a", 0.2089, 0.1194, 0.3592], ["Mn", "4a", 0.2547, 0.2976, 0.586], ["Mn", "4a", 0.2947, 0.1877, 0.9322], ["Mn", "4a", 0.357, 0.6276, 0.6222], ["H", "4a", 0.527, 0.0771, 0.8873], ["H", "4a", 0.5107, 0.0748, 0.0751], ["P", "4a", 0.0793, 0.2546, 0.2341], ["P", "4a", 0.1769, 0.0506, 0.6697], ["P", "4a", 0.2515, 0.4687, 0.7699], ["P", "4a", 0.4725, 0.2396, 0.2882], ["O", "4a", 0.0589, 0.0835, 0.5496], ["O", "4a", 0.1011, 0.4971, 0.7115], ["O", "4a", 0.1255, 0.1855, 0.1292], ["O", "4a", 0.1369, 0.2587, 0.7881], ["O", "4a", 0.1386, 0.3307, 0.1725], ["O", "4a", 0.1425, 0.2356, 0.4071], ["O", "4a", 0.149, 0.0355, 0.1883], ["O", "4a", 0.1774, 0.0893, 0.8389], ["O", "4a", 0.2333, 0.4256, 0.9327], ["O", "4a", 0.3127, 0.412, 0.6441], ["O", "4a", 0.3175, 0.0657, 0.584], ["O", "4a", 0.3563, 0.464, 0.297], ["O", "4a", 0.407, 0.2531, 0.1134], ["O", "4a", 0.4149, 0.2392, 0.7354], ["O", "4a", 0.4157, 0.3072, 0.3901], ["O", "4a", 0.4249, 0.161, 0.3524], ["O", "4a", 0.4899, 0.1064, 0.9774]], "relaxed_in": "r²SCAN+U (U = 1.7 eV on Mn)", "starting_structure": "a measured one from the Crystallography Open Database"}, "ground_state": {"method": "r²SCAN+U", "program": "dft", "energy_above_hull_meV_per_atom": 0, "magnetic_order": "antiferromagnetic"}, "notes_on_the_results": {"notes": ["By Löwdin's projections, Mn1's d orbitals hold 5.19 electrons, and dxy + dx²−y² − (dxz + dyz)/2 − dz² is +0.03, with z along the axis of Vzz; Mn2's d orbitals hold 5.20 electrons, and dxy + dx²−y² − (dxz + dyz)/2 − dz² is +0.03, with z along the axis of Vzz; Mn4's d orbitals hold 5.20 electrons, and dxy + dx²−y² − (dxz + dyz)/2 − dz² is +0.03, with z along the axis of Vzz. These counts move charge from anions to cations, so they compare only between sites with like neighbours, and to about 0.03 electron. A positive imbalance makes Vzz more positive, but uneven p orbitals, which aren't counted, often outweigh it.", "Where the asymmetry is near 1, Vzz's sign and axis say little."]}, "run_times": {"this_property": ["r²SCAN+U single point with electric field gradients (58 atoms, 64 k-points, spin-polarised): 5.0 min on 16 vCPUs (AMD EPYC).", "r²SCAN+U single point (58 atoms, 64 k-points, spin-polarised): 7.8 min on 16 vCPUs (AMD EPYC).", "Together these used 3.4 vCPU-hours."]}}